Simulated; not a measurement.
{"formula": "Tl3ZrSb3S8", "space_group": "R-3m", "property": "phonon spectrum", "method": {"name": "harmonic phonons by finite displacements in r²SCAN+rVV10", "program": "Our DFT code for the forces and phonopy 4.13 for the interpolation, with our own scripts for the force constants and sums", "known_error": "In our tests of r²SCAN, 11 of 136 crystals with a measured structure had an imaginary mode, and in 7 crystals whose lowest mode was at 20i to 73i cm⁻¹, VASP's lay within 9 cm⁻¹ of it."}, "notes": ["The force constants are from frozen waves at 4 distinct wavevectors, on a superlattice that is at least 15 Å across.", "The LO–TO splitting is from Born charges and ε∞ found by perturbation theory in our DFT code with r²SCAN.", "The zone's boundary is listed only where a wave doubles the cell.", "The dispersion's lines are in the reciprocal axes of the conventional cell, and run from Γ up to the wave that doubles the primitive cell. A point with * is interpolated, which is least sure for the lowest branches, and can make a real mode imaginary. At ζ = 0 the longitudinal modes have their shift for that direction.", "A negative frequency is an imaginary one.", "Wavevectors q are in the reciprocal axes of the conventional cell.", "The vibrations are calculated without spin–orbit coupling, which can shift them with such heavy atoms.", "The remaining notes are on the crystal's structure and ground state.", "Without spin–orbit coupling, a narrow gap in r²SCAN+rVV10 of a compound of Sb, Te, Hg or Tl can be too wide as well as too narrow.", "With spin–orbit coupling a gap in r²SCAN+rVV10 is usually too narrow, so it needn't be nearer the real one than the gap without."], "caution": "Some of these results are doubtful; see the notes after them.", "values": {"has_imaginary_modes": true, "most_imaginary_frequency_cm-1": -34, "most_imaginary_at": "Γ", "highest_frequency_cm-1": 294, "optical_frequencies_at_gamma_cm-1": [-34, -34, -29, 26, 36, 37, 37, 43, 43, 50, 50, 54, 65, 65, 70, 97, 97, 105, 105, 123, 123, 126, 136, 150, 186, 186, 195, 216, 216, 218, 219, 220, 220, 233, 233, 236, 236, 249, 249, 252, 261, 294], "frequencies_at_zone_boundary_cm-1": {"q = (0, 1/2, 1)": [-31, 5, 23, 28, 31, 33, 35, 41, 42, 49, 49, 63, 64, 66, 76, 77, 100, 102, 106, 107, 109, 113, 121, 133, 139, 148, 160, 163, 172, 202, 213, 213, 214, 220, 227, 230, 236, 237, 240, 240, 246, 247, 253, 270, 292], "q = (0, 0, 3/2)": [17, 28, 32, 32, 35, 35, 42, 42, 48, 48, 52, 52, 59, 67, 70, 70, 70, 75, 115, 115, 129, 129, 135, 148, 148, 153, 175, 193, 193, 196, 200, 200, 211, 215, 215, 230, 232, 232, 243, 243, 251, 251, 253, 292, 294], "q = (1/2, 0, 1/2)": [30, 33, 37, 38, 38, 41, 43, 44, 48, 50, 52, 62, 73, 75, 76, 89, 103, 107, 108, 123, 126, 130, 135, 150, 155, 163, 180, 185, 191, 200, 206, 208, 211, 218, 229, 230, 233, 234, 234, 240, 245, 246, 257, 278, 294]}, "dispersion_cm-1": {"(ζ, 0, 0)": {"ζ = 0": [-34, -29, -26, 0, 0, 0, 26, 36, 37, 37, 43, 44, 50, 50, 54, 65, 70, 74, 97, 99, 105, 114, 123, 126, 136, 149, 184, 186, 195, 216, 216, 218, 219, 220, 220, 223, 233, 233, 236, 249, 249, 252, 261, 277, 294], "ζ = 3/4*": [27, 30, 31, 36, 39, 40, 42, 43, 45, 46, 53, 55, 57, 72, 77, 80, 83, 90, 102, 109, 125, 130, 134, 139, 157, 159, 174, 177, 182, 198, 202, 207, 209, 220, 225, 228, 232, 237, 240, 240, 246, 248, 259, 280, 294], "ζ = 3/2": [-31, 5, 23, 28, 31, 33, 35, 41, 42, 49, 49, 63, 64, 66, 76, 77, 100, 102, 106, 107, 109, 113, 121, 133, 139, 148, 160, 163, 172, 202, 213, 213, 214, 220, 227, 230, 236, 237, 240, 240, 246, 247, 253, 270, 292]}, "(ζ, ζ, 0)": {"ζ = 0": [-34, -29, -26, 0, 0, 0, 26, 36, 37, 37, 43, 44, 50, 50, 54, 65, 70, 74, 97, 99, 105, 114, 123, 126, 136, 149, 184, 186, 195, 216, 216, 218, 219, 220, 220, 223, 233, 233, 236, 249, 249, 252, 261, 277, 294], "ζ = 1/3*": [18, 24, 30, 35, 38, 38, 40, 40, 49, 49, 55, 57, 68, 73, 73, 74, 110, 115, 115, 121, 127, 128, 138, 138, 146, 160, 164, 172, 175, 185, 206, 212, 216, 220, 229, 232, 232, 235, 239, 239, 243, 247, 263, 264, 293], "ζ = 1/2": [-31, 5, 23, 28, 31, 33, 35, 41, 42, 49, 49, 63, 64, 66, 76, 77, 100, 102, 106, 107, 109, 113, 121, 133, 139, 148, 160, 163, 172, 202, 213, 213, 214, 220, 227, 230, 236, 237, 240, 240, 246, 247, 253, 270, 292]}, "(0, 0, ζ)": {"ζ = 0": [-34, -34, -29, 0, 0, 0, 26, 37, 37, 37, 43, 43, 50, 50, 65, 65, 66, 97, 97, 100, 105, 105, 123, 123, 132, 136, 150, 186, 186, 208, 216, 216, 218, 219, 220, 220, 233, 233, 236, 236, 249, 249, 252, 291, 294], "ζ = 3/4*": [-15, 19, 19, 27, 31, 31, 37, 40, 40, 42, 42, 51, 51, 51, 68, 68, 71, 92, 107, 107, 114, 114, 135, 136, 136, 144, 158, 188, 188, 202, 208, 208, 215, 217, 217, 226, 233, 233, 241, 241, 250, 250, 253, 291, 294], "ζ = 3/2": [17, 28, 32, 32, 35, 35, 42, 42, 48, 48, 52, 52, 59, 67, 70, 70, 70, 75, 115, 115, 129, 129, 135, 148, 148, 153, 175, 193, 193, 196, 200, 200, 211, 215, 215, 230, 232, 232, 243, 243, 251, 251, 253, 292, 294]}}, "density_of_states": {"bin_width_cm-1": 20, "percent_of_modes": [1, 14, 12, 8, 3, 7, 7, 4, 6, 3, 9, 13, 8, 2, 3], "percent_imaginary": 0.4}, "mean_frequency_cm-1": null, "zero_point_energy_meV_per_atom": null, "vibrational_entropy_J_per_K_mol_atoms": null, "isochoric_heat_capacity_J_per_K_mol_atoms": null}, "structure": {"cell": {"a": 7.844, "c": 22.214}, "sites": [["Tl", "9d", 0.5, 0, 0.5], ["Zr", "3a", 0, 0, 0], ["Sb", "9e", 0.5, 0, 0], ["S", "6c", 0, 0, 0.2639], ["S", "18h", 0.1589, 0.8411, 0.0653]], "relaxed_in": "r²SCAN+rVV10", "starting_structure": "a calculated one from the Alexandria database"}, "ground_state": {"method": "r²SCAN+rVV10", "program": "our DFT code", "energy_above_hull_meV_per_atom": 27, "magnetic_order": "none"}, "notes_on_the_results": {"notes": ["There are imaginary modes at 2 of the 4 wavevectors that were calculated. The lowest calculated mode is 34i cm⁻¹ at Γ. It has 57% of its kinetic energy on Sb, 32% on S and 11% on Tl. S moves furthest. So the crystal would distort at 0 K, unless zero-point motion prevents it. Heat can make such a structure stable, which harmonic phonons can't show.", "The optical frequencies at Γ are without the shift of the longitudinal modes, which takes none above the highest.", "The sums over the modes don't count as values, since they need every mode to be real. With every imaginary mode, which is 0.4% of all, taken as a real one of the same size, the sums over the zone give a mean frequency of 139 cm⁻¹, a zero-point energy of 25.9 meV per atom, and at 298 K an entropy of 41.6 and a heat capacity of 23.7 J/(K·mol of atoms)."]}, "run_times": {"this_property": ["Our DFT code, r²SCAN+rVV10 single point, 50 runs: from 7 s (15 atoms, 200 k-points) to 2.0 min (30 atoms, 100 k-points) on 16 vCPUs, summing to 58 min.", "Our DFT code, r²SCAN DFPT permittivity and Born charges with their ground state (15 atoms, 100 k-points, further k-points of its own for the field's response): 2.1 min on 16 vCPUs (Intel Xeon).", "phonopy, phonon spectrum and thermal properties from given force constants (15 atoms): 7 s on 4 vCPUs (Intel Xeon).", "phonopy, phonon density of states from given force constants (15 atoms): 3 s on 4 vCPUs (Intel Xeon).", "phonopy, phonon dispersion from given force constants (15 atoms): 1 s on 4 vCPUs (Intel Xeon).", "Together these used 16 vCPU-hours."]}}